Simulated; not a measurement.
{"formula": "NaRhF4", "space_group": "P2_1/c", "property": "relaxed structure and formation energy", "method": {"name": "r²SCAN", "program": "dft", "known_error": "On oxides and halides in our tests, it missed measured formation enthalpies by 0.07 eV per atom and volumes by 1% on average. Its competing phases and elements may have used any of our builds. Put on one zero, their energies agreed within 0.13 meV per atom in nine of ten, but about one magnetic run in fifty ended in another state."}, "notes": ["A learned potential took the relaxation's first steps, and DFT finished it. No distortion of lower symmetry was looked for, except any that an order of spins or orbitals brings, so the crystal may be unstable against one.", "The hull is built from a list of measured and predicted phases of these elements, in the same method. Most of those were relaxed by a learned potential and then loosely by DFT, which in a few left the potential's cell as it was.", "In our tests the cohesive energies of 22 transition metals missed by 0.4 eV per atom on average, and a compound carries its elements' errors in proportion.", "A label such as F1 counts that element's sites, in the structure's order.", "The formation energy is relative to bcc Na, fcc Rh and F₂ molecules.", "In our tests on compounds of Rh, Ir, Pd, Pt or Au with oxygen or a halogen, the gap in r²SCAN was typically 30 to 50% narrower than HSE06's, which may itself be too wide."], "structure": {"cell": {"a": 7.804, "b": 5.406, "c": 7.381, "beta": 98.71}, "sites": [["Na", "4e", 0.1504, 0.231, 0.3708], ["Rh", "4e", 0.3359, 0.7413, 0.2009], ["F", "4e", 0.1151, 0.569, 0.1923], ["F", "4e", 0.2105, 0.037, 0.1131], ["F", "4e", 0.3333, 0.6091, 0.9487], ["F", "4e", 0.438, 0.0832, 0.8057]], "relaxed_in": "r²SCAN", "before_relaxation": {"source": "a guess, made by putting other elements into another crystal's structure, and relaxing or resizing it with learned potentials", "space_group": "P2_1/c", "cell": {"a": 7.826, "b": 5.386, "c": 7.349, "beta": 98.59}, "sites": [["Na", "4e", 0.1493, 0.2327, 0.37], ["Rh", "4e", 0.3363, 0.7418, 0.2027], ["F", "4e", 0.1149, 0.5713, 0.1944], ["F", "4e", 0.2113, 0.0389, 0.1149], ["F", "4e", 0.3327, 0.6049, 0.9503], ["F", "4e", 0.4368, 0.0856, 0.8073]]}}, "values": {"formation_energy_eV_per_atom": -2.243, "energy_above_hull_meV_per_atom": 0, "cohesive_energy_eV_per_atom": 3.91, "band_gap_eV": 1.54, "gap_is_direct": true, "least_direct_gap_eV": 1.54, "density_g_per_cm3": 4.36, "volume_Å3_per_atom": 12.83, "magnetic_order": "none", "dimensions_of_bonding": 3, "is_polar": false, "nearest_neighbours_Å": {"Rh–F": 1.93, "Na–F": 2.18}, "neighbours": {"Na": "7 F (6 at 2.18 to 2.57 and 1 at 2.92 Å) [1 more F at 3.28 Å]", "Rh": "6 F at 1.93 to 2.03 Å [RhF₆ octahedron, angles 84 to 97°]", "F1": "1 Rh at 1.95 Å and 3 Na (1 at 2.23, 1 at 2.24 and 1 at 2.92 Å)", "F2": "1 Rh at 1.93 Å and 2 Na at 2.18 and 2.28 Å", "F3": "2 Rh at 1.99 and 2.00 Å (135° apart) and 1 Na at 2.35 Å", "F4": "2 Rh at 2.01 and 2.03 Å (134° apart) and 1 Na at 2.57 Å"}, "shortest_distances_of_other_pairs_Å": {"Na–Rh": 3.35, "Rh–Rh": 3.69, "Na–Na": 3.7}, "lowest_mixture_of_other_formulas": [{"formula": "Na3RhF6", "space_group": "P2_1/c", "share_of_atoms": 0.556, "formation_energy_eV_per_atom": -2.582, "structure_is_by_analogy": true}, {"formula": "RhF3", "space_group": "R-3c", "share_of_atoms": 0.444, "formation_energy_eV_per_atom": -1.811, "structure_is_from": "the Materials Project"}], "energy_above_that_mixture_meV_per_atom": -4}, "notes_on_the_results": {"notes": ["Through its 7 F, Na shares edges with 3 Na and 3 Rh, and corners with 2 Na and 3 Rh. Through its 6 F, Rh shares edges with 3 Na, and corners with 3 Na and 4 Rh (Rh–F–Rh 134 to 135°).", "Another structure of this formula, one from OQMD in space group P2_1/c too but with its atoms arranged differently, lies 12 meV per atom above the crystal.", "The relaxed crystal is itself among the listed phases, one built by analogy with a form of NaSbF₄.", "No moments survive from a start with parallel spins.", "The band gap is direct, at a point near k = (0.5, 0.2, 0). The valence bands are as high at the zone-boundary point k = (0.5, 0, 0), to within 0.01 eV. The conduction bands are as low at a point near k = (0.39, 0.29, 0), to within 0.01 eV. Here k is in the reciprocal axes of the conventional cell."]}, "run_times": {"relaxation_and_ground_state": ["The learned potential PET-MAD, first guess at the structure, which DFT may not use (24 atoms): 14 s on 4 vCPUs (Intel Xeon).", "r²SCAN single point (24 atoms, 32 k-points, spin-polarised): 31 s on 4 vCPUs (Intel Xeon).", "r²SCAN single point (24 atoms, 120 k-points): 10 s on 16 vCPUs (Intel Xeon).", "r²SCAN relaxation (24 atoms, 32 k-points, 6 steps): 14 s on 16 vCPUs (Intel Xeon).", "r²SCAN single point with band energies, 2 runs (24 atoms, 32 k-points): 10 s (bands at 30 k-points) and 19 s (bands at 92 k-points) on 16 vCPUs (Intel Xeon).", "Together these used 17 vCPU-minutes."]}}